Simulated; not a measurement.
{"film": "TiSi", "face": "TiSi(210)", "precursor": "Ti(N(CH3)2)3Cp", "co_reactants": ["SiH2I2"], "abbreviations": {"CpH": "cyclopentadiene, C5H6", "Cp": "cyclopentadienyl, C5H5"}, "about": "A calculated cycle of thermal atomic layer deposition (ALD), in growth on one face of the film itself, so it says nothing of nucleation on another material. Its values are calculated, and use a measurement only where they say so. The precursor and the process may never have been tried, and volatility wasn't calculated. * marks an adsorbed species, (g) a gas and (s) a solid. Formulas show which atoms are joined, and no multiple bonds.", "caveat": "In rev-vdW-DF2's tests of this slab with Cl, CO and an adatom, a finer k-mesh than the energies' moved an energy of adsorption by up to 0.005 eV (0.3%), a wider cell (where the site was the same) by 0.006 eV (0.4%), and more held layers by 0.03 eV (1.6%), where the percentages are of those energies' mean size.", "series": ["Thermal ALD on TiSi(210) with SiH2I2, in which the metal's precursor changes", "Thermal ALD on TiSi(210) from Ti(N(CH3)2)3Cp, in which the co-reactant changes", "Thermal ALD from Ti(N(CH3)2)3Cp and SiH2I2, in which the film or its face changes"], "conditions": "Ti(N(CH3)2)3Cp at 10 Pa for 2 s, then SiH2I2 at 100 Pa for 10 s, each followed by 5 s in vacuum.", "method": {"slab": "The slab was cut from the crystal at rev-vdW-DF2's lattice (a = 6.520, b = 3.632, c = 4.994 Å), and is 8.2 Å thick, with its lowest 56% of atoms held and Si outermost. In rev-vdW-DF2 it had the lowest surface energy of 38 endings of 9 low-index faces that aren't polar, each in its smallest cell, at chemical potentials midway between those of the film's equilibria with its two neighbouring solids.", "dft": "Plane-wave PAW DFT in our DFT code. Each adsorbed fragment and each step was calculated alone on a slab about 11 to 14 Å wide. Learned potentials proposed poses and paths, and rev-vdW-DF2 gave the structures and the adsorbates' harmonic vibrations. r²SCAN+rVV10, optB88-vdW and RPBE are single points on those. optB88-vdW is close kin to rev-vdW-DF2, so their agreement shows little. RPBE has no dispersion, and can leave a molecule unbound on those structures, which acts as a false barrier to its landing, so its kinetics means little for bulky precursors.", "network": "The steps were listed by rule: the loss of each ligand, the scissions of small fragments, chosen transfers of H and of ligands, and the ways to volatile products. A step outside that list may be faster. A metal complex or silane that any of our cycles doses is taken only in the pose in which it lands, even where a step makes it on the face. Some have a form that is lower by 0.2 to about 2 eV, so such a step can be far too slow. A larger ligand breaks down only by the one or two routes that a rough search with the learned potential PET-MAD found easiest, and takes H in one order. That choice matters: for one Ru precursor, adding other cycles' carbon fragments cut the growth 7 to 600 times, and the precursor's own deposition thousands of times.", "rates": "Harmonic transition-state theory, on the adsorbates' own modes less a saddle's lowest, with those under 50 cm⁻¹ raised to that, and ideal gases with their full entropy. There's no tunnelling, and equivalent paths count once. Diffusion and a molecule's landing in its adsorbed state are assumed to have no barrier. An atom joins or leaves a solid, with no barrier, as a bare adatom. On a flat face a lone one usually lies well above the solid, so the last ligand may leave more easily at a real step or island. A metal atom can also do so with one of the face's O, as at a kink, and in a further run with one halogen. Either can give etching, which may or may not be real. Where DFT's layers of a compound film's own elements, or of Al or Zn, gather into islands, atoms also pass straight between those and the solids, which can speed etching as well as growth, though a step's values are a lone adatom's. Other atoms first have to leave theirs.", "simulation": "Our own mean-field rate equations, with 15 sites a nm² and nothing fitted to measurements, ran from the clean face for up to 100 cycles. Residues can go on building up for thousands, so even a growth that isn't marked as still changing may later fall, or stop. By-products never return, one with a metal, Si or B but no C or H leaves no faster than its vapour pressure in that functional allows (where it isn't also a reactant, and the calculated solids and 100 Pa of O2 can make it up; RPBE's is often many powers of ten above the others', and can give false etching), and the face keeps its structure. In a cycle, residues stay on top and block the face, and a solid that their chemical potentials favour is only noted. The precursor was also run by itself, on the steps that all its cycles on this face share, and once more with its metal's carbides, nitrides, oxides and phosphides free to grow and one atomic layer of the film within reach. Any carbon of its own can also become graphite, with no barrier, in a third such run, and in no other. In those three its own O, and its N except on a nitride, are crowded as its other fragments are. No other solid has a surface of its own, so the model can miss the growth of an oxide that ends a real window. The cycles ended sooner only where they repeated exactly, or were very slow to integrate. Any others are marked as still changing if their deposit varied by over 5% plus 0.005 atoms a nm² in the last 30, unless they swing. A swing's mean can depend on the time steps. The metal and each calculated compound of the film's two elements can grow, with no barrier to nucleation or to mixing, though a bare metal atom reaches a compound only through its pure solid, and one atomic layer of the earlier film can react in each cycle, or in the whole of a reactant's run by itself. Many windows rest on that depth. Si or B that nothing takes up stays adsorbed, so its dose limits itself by assumption. Bare foreign adatoms that are under 1e-20 a site name no solid, unless the face also holds islands of them, or bare carbon chains. A gas whose solids weren't calculated is assumed to have another halide's vapour pressure: TiI3 takes TiBr3's and TiI4 takes TiBr4's. In rev-vdW-DF2 at 300 °C, 37 pairs of one metal's like chlorides, bromides and iodides, of which at least one was under 100 Pa, differed by a mean 0.8 powers of ten (6% of the free energy of vaporisation), and Mo's and Rh's fluorides by up to 4.", "crowding": "A fragment's binding weakens as in DFT's layers of it, or of one with the same two or more atoms other than H, and steeply beyond the densest, which a small cell can make too sharp for a large ligand. Any other, and NH3, is raised by the layer's spreading pressure times its van der Waals footprint, and if it's volatile by at most its binding. Any attraction in DFT's layers is left out, unless single atoms gather into islands. A gas with a calculated vapour pressure counts as volatile above 1e-4 Pa, a sharp switch that can itself start or stop the growth. Only this cycle's own layers lend their curves, so another cycle on this face may crowd the same fragment differently. A molecule that may lie on top of the layer takes almost no room, so one that evaporates slowly can pile up past a layer. A metal complex's saddle is raised as its reactants are, and any other by the mean of its two sides. There are no hydrogen bonds between unlike species, so NH3 and H2O are hindered too much. In 5678 of our rev-vdW-DF2 calculations of a fragment or a saddle in a layer of another, made after this rule was chosen, the mean rise was 0.52 eV, and 0.80 eV by this rule, whose mean error was 0.50 eV (77% of the rises' mean size). 40% of those layers were of O, CO, Cl or F, and 75% on pure metals. A full layer can jam, since a step's products need their whole size in it, which can give a false lack of growth. Growth can be very sensitive to those sizes: making one residue 7% smaller cut one cycle's a hundredfold, and giving fragments that differ only in H their own sizes, in place of one, moved some onsets by over 200 K, in several functionals alike. The model also assumes that H crowds only H, that bare metal atoms crowd only each other, that a co-reactant's own O, N, halogen, Si, B, Al or Zn species crowd only each other (but for O beside a halide or oxide precursor), and that all the rest crowd each other. In DFT's layers those groups do crowd each other. The assumption stands in for a real layer's defects and for reactions on top of it, so the groups' amounts can add up to more than a real face holds. One further run has a single group. Where a layer was calculated in two cells, and its lone fragment binds more strongly in the wider one than in the narrower, that gain is left out, as is any smaller repulsion."}, "checks_against_measurements": ["This model missed our pass mark against published processes (70% of each outcome right, and temperatures within 50 K, better than guessing their median and 75% in order). So did an earlier version, whose cases guided its changes. It ran at its own doses, on flat faces, and is fitted to no case, but wasn't built blind to any. Growth counted, self-limited or not, at any temperature that the paper tried, unless one foreign solid stayed favoured. The figures are rev-vdW-DF2's. Its new cases are too few for a pass. Of 6 processes that grew the metal, it grew it in 3, but all of those are just old cases with one more dose. In 6 that grew an oxide or a nitride, it grew no metal, but nothing else either. For 7 precursors, its temperatures of decomposition were a mean 219 K from the published ones (42% of the absolute temperature; +162 K with its sign), or 120 K (23%; +40 K) if their carbon can become graphite, against 85 K for guessing their median. Many of the published ones are only upper bounds, and one is disputed. On the old cases, which are no test of the changes, it grew the metal in 19 of the 24 that did (RPBE in 4, and rev-vdW-DF2 in 2 if every adsorbate crowds every other), and wrongly in 3 of the 11 that didn't. It was off by 78 K (16%; +58 K) in 18 lowest reported temperatures of growth, against 47 K for guessing, and by 267 K (50%; +255 K) in 8 of decomposition, or 126 K (24%; +37 K) with graphite, against 86 K. Temperatures outside 50 to 650 °C count as those ends, and without graphite 9 of the 15 precursors didn't decompose below 650 °C. Most of the processes that grew the metal burn the ligands of Ru, Rh or Ir, and none confirms the model's growth from a chloride, or of a silicide or an aluminide.", "The model also missed our pass mark on published processes for Co, Cu, Ni, Pt, W and four nitrides, with no silicide or aluminide among them. They were listed beforehand, but the model was then changed after runs on closely related cycles, and a few weren't calculated. In rev-vdW-DF2 it grew the metal in 13 of 15 that did (7 if every adsorbate crowds every other, and 4 in RPBE), though two of those were only a Cu precursor's own decomposition. The count stayed at 13 until more of nitrogen's steps were added, which made it 14, but that came after these results had been seen, so the gain is no test. It grew the metal in just 2 of 12 more that had been set aside as poorer tests. It grew a conducting nitride in 2 of 10 that did, and only from 450 °C. Of 28 that gave an oxide, another nitride or nothing, it wrongly grew the conductor in 11 (4 with that crowding), and nothing in 14. With O₂ or O₃ as the only co-reactant, all 12 processes of Co, Cu, Ni and W really gave oxides, but it gave the metal in 7. It was off by a mean 122 K (23% of the absolute temperature; +89 K with its sign) in 11 lowest reported temperatures of growth, most of all on the nitrides, against 79 K for guessing their median. In 11 temperatures of decomposition, many only bounds and none on Cu or Ni, it was off by 264 K (51%; +264 K), or 135 K (26%; +84 K) with graphite, against 66 K. Those figures count as 650 °C the 2 that didn't grow below that, and the 7 that didn't decompose (1 with graphite).", "Against the tabulated enthalpies of 26 whole reactions of 12 precursors (halides, carbonyls and RuO₄), for each molecule of precursor, the mean absolute error was 1.57 eV (47% of the mean size) in rev-vdW-DF2, 1.59 (47%) in r²SCAN+rVV10, 1.94 (57%) in optB88-vdW and 1.76 (52%) in RPBE. Every one was too far uphill in every method, so the methods' spread doesn't show this error. VASP repeated three of them in all but RPBE, and was a further 0.05 to 0.36 eV uphill (2% to 13% of the error). In rev-vdW-DF2, 93 differences between them of over 0.3 eV (5.1 on average) were 15% off, and 95% had the right sign. So rev-vdW-DF2 missed our pass mark (0.5 eV and 15%). For 3 that burn two precursors' ligands, the mean absolute error was 5.53 eV (8.9% of the mean size) in rev-vdW-DF2, 4.46 (7.1%) in r²SCAN+rVV10, 5.67 (9.1%) in optB88-vdW and 4.88 (7.8%) in RPBE. So rev-vdW-DF2 missed our pass mark (the same).", "Against 15 barriers of small molecules on Ru, Rh, Ir and NiAl, derived from measurements (three are those of functionals that match molecular beams, one of them RPBE), the mean absolute error was 0.41 eV (46% of the mean size) in rev-vdW-DF2, 0.50 (55%) in r²SCAN+rVV10, 0.35 (39%) in optB88-vdW and 0.16 (18%) in RPBE. On average rev-vdW-DF2 put the 7 from the gas 0.56 eV (77%) too low, the 5 splittings on the surface 0.29 eV (31%) too low and the 3 recombinations 0.28 eV (22%) too high. In rev-vdW-DF2, 29 differences between them of over 0.2 eV (0.87 on average) were 58% off, and 86% had the right sign. So rev-vdW-DF2 missed our pass mark (0.2 eV and 25%, with differences under 50% off and 85% right in sign). RPBE met it. Trends between faces are barely tested. No measured case had a halogen, a precursor or a large ligand, or was on Mo or a silicide.", "Against 9 binding energies of H, O and small molecules on Ru, Rh and Ir, derived from measurements, the mean absolute error was 0.33 eV (29% of the mean size) in rev-vdW-DF2, 0.49 (43%) in r²SCAN+rVV10, 0.33 (29%) in optB88-vdW and 0.29 (25%) in RPBE. In rev-vdW-DF2, all of them were too strong. RPBE's error is mostly that of NH₃ and two alkanes, which it binds too weakly or not at all. In rev-vdW-DF2, 7 differences between them of over 0.2 eV (0.61 on average) were 25% off, and 100% had the right sign. So rev-vdW-DF2 missed our pass mark (0.2 eV and 25%, with differences under 50% off and 85% right in sign). Trends between faces are barely tested. No measured case had a halogen, a precursor or a large ligand, or was on Mo or a compound."], "this_network": {"fragments": 111, "steps": {"with a saddle": 156, "with no saddle on their lowest proposed path": 3, "with an estimated top": 6, "dropped, since a fragment of theirs falls apart by itself": 2}, "layers": 19}, "how_steps_are_given": "Each functional's list is the reaction energy and the barrier (electronic, in eV), and log10 of the rate constant per second at 200, 300 and 400 °C. All are for the bare face, and count from reactants that lie apart, so crowding changes them. A rate is the constant times each reactant's coverage, and a landing's is for one site at its dose's pressure. The bonds and the prefactor are rev-vdW-DF2's, and the prefactor goes with the electronic barrier at 300 °C. The lists of fastest steps rank only scissions, chosen transfers and desorption, and not additions or most other reverse steps, which may be faster.", "cycle": {"simulation": "rev-vdW-DF2's at 400 °C", "outcome": "no growth of TiSi, with solid SiC favoured", "route": "A closed route for one unit of film, which doesn't run at any useful rate. It's pieced together from the commonest steps in any of that simulation's cycles, with a preference for taking up a co-reactant and for ordinary by-products.", "net": {"reaction": "Ti(N(CH3)2)3Cp(g) + 25/8 SiH2I2(g) → TiSi(s) + SiI4(g) + 3 CH3NCH2(g) + 5/2 C2H4(g) + 9/8 SiI2(g) + 17/8 H2(g)", "electronic energy, and free energy at 200, 300 and 400 °C with each gas at 1 bar, in eV": {"rev-vdW-DF2": [5.5, 1.24, 0.42, -0.39], "r²SCAN+rVV10": [6.35, 2.1, 1.28, 0.47], "optB88-vdW": [5.69, 1.43, 0.62, -0.2], "RPBE": [4.18, -0.07, -0.89, -1.7]}, "agreement": "The functionals disagree on the sign at 300 °C, where they differ by up to 2.17 eV, or 270% of its mean size.", "by_other_methods": {"about": "Enthalpy at 298 K, partly from measurement. The gases and the solid's free atoms are in each method, in Gaussians, with rev-vdW-DF2's vibrations. The atoms condense by their elements' measured enthalpies of sublimation (CRC Handbook, 2000), and a compound forms from its elements in rev-vdW-DF2. It has no spin–orbit coupling, whose lowering of a heavy atom would put deposition further downhill. No rate or simulation uses it. Against the tabulated enthalpies of 12 reductions of gaseous halides and oxides by H₂, the mean absolute error was 0.46 eV (20% of the mean size) in ωB97M-V, 0.55 (23%) in ωB97M(2) and 0.35 (15%) in CCSD(T). So ωB97M-V missed our pass mark (0.5 eV and 15%). On the 26 reactions by which the slabs' methods were checked, the mean absolute error was 0.72 eV (21% of the mean size) in ωB97M-V, 0.85 (25%) in ωB97M(2) and 0.32 (9.4%) in CCSD(T). On the 3 that burn ligands, the mean absolute error was 1.68 eV (2.7% of the mean size) in ωB97M-V, 1.68 (2.7%) in ωB97M(2) and 0.32 (2.1%) in CCSD(T) (on the 1 that gave a value). No scored case had Rh or Ir.", "enthalpy_at_25_°C_eV": {"CCSD(T)": 5.31, "ωB97M-V": 4.71, "ωB97M(2)": 5.3}}}, "doses": [{"dose": "Ti(N(CH3)2)3Cp", "sum": "Ti(N(CH3)2)3Cp(g) + Si* → TiSi(s) + 3 CH3NCH2(g) + 5/4 CHCHCHC* + 17/8 H2(g)", "steps": [{"step": "Ti(N(CH3)2)3Cp(g) → Ti(N(CH3)2)3(Cp)*", "rev-vdW-DF2": [-1.19, 0.0, 3.7, 3.7, 3.6], "r²SCAN+rVV10": [-1.27, 0.0, 3.7, 3.7, 3.6], "optB88-vdW": [-1.34, 0.0, 3.7, 3.7, 3.6], "RPBE": [0.47, 0.47, -8.3, -7.3, -6.5]}, {"step": "Ti(N(CH3)2)3(Cp)* → Ti(cyclo[CCHCHCHCH])(N(CH3)2)3* + H*", "rev-vdW-DF2": [-1.15, 0.47, 9.0, 9.6, 10.0], "r²SCAN+rVV10": [-1.1, 0.65, 7.0, 8.0, 8.6], "optB88-vdW": [-0.99, 7.9, 8.7, 9.2], "RPBE": [-0.08, 1.29, 0.2, 2.3, 3.9], "bonds_at_the_saddle": "C–H 1.50 Å", "log10_prefactor": 13.7}, {"step": "Ti(cyclo[CCHCHCHCH])(N(CH3)2)3* → Ti(N(CH3)2)3* + cyclo[CCHCHCHCH]*", "rev-vdW-DF2": [-0.54, 0.95, 1.9, 3.7, 4.9], "r²SCAN+rVV10": [-0.56, 0.99, 1.5, 3.3, 4.6], "optB88-vdW": [-0.51, 0.95, 1.9, 3.7, 4.9], "RPBE": [-0.48, 0.86, 2.8, 4.4, 5.6], "bonds_at_the_saddle": "Ti–C 3.54 Å", "log10_prefactor": 12.0}, {"step": "Ti(N(CH3)2)3* → Ti(N(CH3)2)2* + N(CH3)2*", "rev-vdW-DF2": [0.4, 0.94, 4.4, 6.2, 7.4], "r²SCAN+rVV10": [0.5, 0.96, 4.3, 6.0, 7.3], "optB88-vdW": [0.51, 0.92, 4.6, 6.3, 7.5], "RPBE": [0.48, 0.66, 7.4, 8.6, 9.5], "bonds_at_the_saddle": "Ti–N 3.58 Å", "log10_prefactor": 14.5}, {"step": "Ti(N(CH3)2)2* → Ti(CH3NCH2)(N(CH3)2)* + H*", "rev-vdW-DF2": [0.11, 0.67, 7.0, 8.0, 8.8], "r²SCAN+rVV10": [0.1, 0.73, 6.3, 7.5, 8.3], "optB88-vdW": [0.11, 0.69, 6.7, 7.8, 8.6], "RPBE": [0.21, 0.76, 6.0, 7.2, 8.0], "bonds_at_the_saddle": "C–H 1.65 Å", "log10_prefactor": 13.9}, {"step": "Ti(CH3NCH2)(N(CH3)2)* → Ti(N(CH3)2)* + CH3NCH2*", "rev-vdW-DF2": [1.0, 1.34, -1.3, 1.2, 3.0], "r²SCAN+rVV10": [1.05, 1.42, -2.2, 0.4, 2.3], "optB88-vdW": [1.09, 1.32, -1.2, 1.3, 3.1], "RPBE": [1.13, 1.26, -0.5, 1.9, 3.5], "bonds_at_the_saddle": "Ti–N 3.58 Å", "log10_prefactor": 13.0}, {"step": "cyclo[CCHCHCHCH]* → CHCHCHCHC*", "rev-vdW-DF2": [0.34, 1.72, -4.0, -0.9, 1.2], "r²SCAN+rVV10": [0.31, 1.78, -4.6, -1.4, 0.8], "optB88-vdW": [0.35, 1.73, -4.1, -1.0, 1.2], "RPBE": [0.53, 1.82, -5.0, -1.8, 0.5], "bonds_at_the_saddle": "C–C 2.02 Å", "log10_prefactor": 14.2}, {"step": "CHCHCHCHC* → CHCHCHC* + CH*", "rev-vdW-DF2": [0.0, 1.21, 1.0, 3.2, 4.7], "r²SCAN+rVV10": [-0.05, 1.23, 0.8, 3.0, 4.5], "optB88-vdW": [0.01, 1.23, 0.8, 2.9, 4.5], "RPBE": [0.06, 1.28, 0.2, 2.5, 4.1], "bonds_at_the_saddle": "C–C 2.21 Å", "log10_prefactor": 13.8}, {"step": "Ti(N(CH3)2)* → Ti(CH3NCH2)* + H*", "rev-vdW-DF2": [0.21, 0.72, 5.8, 6.9, 7.6], "r²SCAN+rVV10": [0.34, 0.87, 4.3, 5.6, 6.6], "optB88-vdW": [0.29, 0.84, 4.6, 5.8, 6.8], "RPBE": [0.39, 0.89, 4.0, 5.4, 6.4], "bonds_at_the_saddle": "C–H 1.53 Å", "log10_prefactor": 13.2}, {"step": "Ti(CH3NCH2)* → Ti* + CH3NCH2*", "rev-vdW-DF2": [0.77, 1.25, 0.2, 2.4, 4.0], "r²SCAN+rVV10": [0.71, 1.2, 0.6, 2.8, 4.4], "optB88-vdW": [0.83, 1.24, 0.2, 2.5, 4.1], "RPBE": [0.93, 1.32, -0.6, 1.8, 3.5], "bonds_at_the_saddle": "Ti–N 3.20 Å", "log10_prefactor": 13.4}, {"step": "N(CH3)2* → CH3NCH2* + H*", "rev-vdW-DF2": [0.1, 0.96, 4.1, 5.6, 6.7], "r²SCAN+rVV10": [0.16, 1.05, 3.1, 4.8, 6.0], "optB88-vdW": [0.2, 1.04, 3.2, 4.9, 6.1], "RPBE": [0.38, 1.08, 2.8, 4.5, 5.8], "bonds_at_the_saddle": "C–H 1.74 Å", "log10_prefactor": 14.1}, {"step": "CH3NCH2* → CH3NCH2(g)", "times": "3", "rev-vdW-DF2": [1.72, 1.72, 0.3, 3.3, 5.5], "r²SCAN+rVV10": [1.78, 1.78, -0.3, 2.9, 5.1], "optB88-vdW": [1.66, 1.66, 1.0, 3.9, 6.0], "RPBE": [0.65, 0.65, 11.7, 12.8, 13.1], "log10_prefactor": 18.5}, {"step": "Ti* → Ti(s)", "reaction_energy_eV": {"rev-vdW-DF2": -1.12, "r²SCAN+rVV10": -0.99, "optB88-vdW": -1.12, "RPBE": -1.08}}, {"step": "Ti(s) + Si* → TiSi(s)", "reaction_energy_eV": {"rev-vdW-DF2": -1.76, "r²SCAN+rVV10": -1.96, "optB88-vdW": -1.72, "RPBE": -1.75}}, {"step": "2 H* → H2*", "times": "17/8", "rev-vdW-DF2": [0.11, 0.74, 6.3, 7.6, 8.5], "r²SCAN+rVV10": [0.14, 0.79, 5.8, 7.2, 8.2], "optB88-vdW": [0.07, 0.74, 6.3, 7.6, 8.6], "RPBE": [-0.01, 0.69, 6.8, 8.0, 8.9], "bonds_at_the_saddle": "H–H 1.36 Å", "log10_prefactor": 14.1}, {"step": "H2* → H2(g)", "times": "17/8", "rev-vdW-DF2": [0.38, 0.38, 11.3, 11.9, 12.2], "r²SCAN+rVV10": [0.42, 0.42, 10.9, 11.5, 12.0], "optB88-vdW": [0.36, 0.36, 11.6, 12.1, 12.4], "RPBE": [0.17, 0.17, 13.0, 13.1, 13.1], "log10_prefactor": 15.2}, {"step": "CHCHC* + CH* → CHCHCHC*", "times": "1/4", "rev-vdW-DF2": [1.09, 0.9, 3.0, 4.5], "r²SCAN+rVV10": [-0.54, 1.25, -0.7, 1.7, 3.3], "optB88-vdW": [-0.54, 1.08, 1.0, 3.1, 4.5], "RPBE": [-0.61, 1.11, 0.7, 2.8, 4.3], "bonds_at_the_saddle": "C–C 2.14 Å", "log10_prefactor": 12.6}, {"step": "CHC* → C2* + H*", "times": "1/4", "rev-vdW-DF2": [0.46, 1.13, 2.4, 4.3, 5.6], "r²SCAN+rVV10": [0.48, 1.2, 1.7, 3.7, 5.1], "optB88-vdW": [0.48, 1.19, 1.8, 3.8, 5.2], "RPBE": [0.57, 1.21, 1.5, 3.5, 5.0], "bonds_at_the_saddle": "C–H 1.52 Å", "log10_prefactor": 14.2}, {"step": "C2* → 2 C*", "times": "1/4", "note": "Its top isn't a converged saddle, but is held where a learned potential's was.", "rev-vdW-DF2": [0.84, 1.54, -2.5, 0.3, 2.2], "r²SCAN+rVV10": [1.05, 1.76, -4.9, -1.7, 0.6], "optB88-vdW": [0.7, 1.42, -1.2, 1.3, 3.1], "RPBE": [1.04, 1.62, -3.4, -0.4, 1.6], "log10_prefactor": 13.8}, {"step": "CH* + C* → CHC*", "times": "1/2", "rev-vdW-DF2": [0.5, 8.0, 8.8, 9.5], "r²SCAN+rVV10": [-0.63, 0.67, 6.1, 7.3, 8.2], "optB88-vdW": [-0.47, 0.52, 7.8, 8.7, 9.3], "RPBE": [-0.68, 0.53, 7.6, 8.5, 9.2], "bonds_at_the_saddle": "C–C 2.27 Å", "log10_prefactor": 13.2}, {"step": "CHC* + CH* → CHCHC*", "times": "1/4", "rev-vdW-DF2": [-0.64, 0.76, 4.7, 6.1, 7.1], "r²SCAN+rVV10": [0.85, 3.7, 5.3, 6.4], "optB88-vdW": [-0.61, 0.78, 4.5, 6.0, 7.0], "RPBE": [-0.66, 0.73, 5.1, 6.4, 7.4], "bonds_at_the_saddle": "C–C 2.10 Å", "log10_prefactor": 12.8}]}, {"dose": "SiH2I2", "sum": "5/4 CHCHCHC* + 25/8 SiH2I2(g) → SiI4(g) + 5/2 C2H4(g) + 9/8 SiI2(g) + Si*", "steps": [{"step": "CHCHCHC* → CHCHC* + CH*", "times": "5/4", "rev-vdW-DF2": [1.67, -3.8, -0.8, 1.3], "r²SCAN+rVV10": [0.54, 1.78, -5.0, -1.8, 0.5], "optB88-vdW": [0.54, 1.62, -3.3, -0.4, 1.7], "RPBE": [0.61, 1.73, -4.4, -1.3, 0.9], "bonds_at_the_saddle": "C–C 2.14 Å", "log10_prefactor": 13.9}, {"step": "SiH2I2(g) → SiH2I2*", "times": "25/8", "rev-vdW-DF2": [-2.08, 0.0, 4.7, 4.6, 4.6], "r²SCAN+rVV10": [-2.03, 0.0, 4.7, 4.6, 4.6], "optB88-vdW": [-2.01, 0.0, 4.7, 4.6, 4.6], "RPBE": [-0.77, 0.0, 4.7, 4.6, 4.6]}, {"step": "SiH2I2* → SiHI2* + H*", "times": "25/8", "rev-vdW-DF2": [-0.22, 0.27, 10.7, 11.1, 11.4], "r²SCAN+rVV10": [-0.12, 0.25, 11.0, 11.3, 11.6], "optB88-vdW": [-0.25, 0.31, 10.3, 10.8, 11.1], "RPBE": [-0.13, 0.17, 11.8, 12.1, 12.2], "bonds_at_the_saddle": "Si–H 1.98 Å", "log10_prefactor": 13.5}, {"step": "CHCHC* → CHC* + CH*", "times": "5/4", "rev-vdW-DF2": [0.64, 1.4, -0.9, 1.6, 3.3], "r²SCAN+rVV10": [1.43, -1.3, 1.3, 3.1], "optB88-vdW": [0.61, 1.38, -0.8, 1.7, 3.4], "RPBE": [0.66, 1.38, -0.8, 1.7, 3.4], "bonds_at_the_saddle": "C–C 2.10 Å", "log10_prefactor": 13.9}, {"step": "SiHI2* → SiI2* + H*", "times": "17/8", "rev-vdW-DF2": [0.05, 7.7, 8.7, 9.4], "r²SCAN+rVV10": [0.05, 0.46, 8.9, 9.7, 10.3], "optB88-vdW": [0.17, 0.68, 6.7, 7.8, 8.7], "RPBE": [0.21, 0.48, 8.7, 9.5, 10.1], "bonds_at_the_saddle": "Si–H 1.91 Å", "log10_prefactor": 13.8}, {"step": "SiHI2* → SiHI* + I*", "note": "Its lowest proposed path had no saddle. Any further barrier is the height of a pose on that path over the lowest one.", "rev-vdW-DF2": [-0.09, 0.04, 12.0, 12.1, 12.1], "r²SCAN+rVV10": [-0.1, 0.03, 12.1, 12.1, 12.2], "optB88-vdW": [0.0, 0.06, 11.8, 11.8, 11.9], "RPBE": [0.01, 0.07, 11.7, 11.8, 11.9], "log10_prefactor": 12.4}, {"step": "SiI2* → SiI2(g)", "times": "9/8", "rev-vdW-DF2": [3.01, 3.01, -14.1, -8.7, -4.9], "r²SCAN+rVV10": [3.13, 3.13, -15.4, -9.8, -5.8], "optB88-vdW": [2.91, 2.91, -13.0, -7.8, -4.2], "RPBE": [1.73, 1.73, -0.5, 2.5, 4.6], "log10_prefactor": 17.7}, {"step": "SiHI* → SiH* + I*", "rev-vdW-DF2": [0.13, 0.24, 10.1, 10.5, 10.8], "r²SCAN+rVV10": [0.15, 0.27, 9.8, 10.2, 10.6], "optB88-vdW": [0.1, 0.19, 10.5, 10.9, 11.2], "RPBE": [0.17, 0.23, 10.2, 10.6, 10.9], "bonds_at_the_saddle": "Si–I 3.14 Å", "log10_prefactor": 12.6}, {"step": "SiI2* + I* → SiI3*", "note": "In DFT further bonds parted beyond its top.", "rev-vdW-DF2": [0.44, 0.48, 7.2, 8.1, 8.7], "r²SCAN+rVV10": [0.47, 0.51, 6.9, 7.8, 8.5], "optB88-vdW": [0.26, 0.3, 9.1, 9.7, 10.1], "RPBE": [0.23, 0.28, 9.3, 9.8, 10.2], "bonds_at_the_saddle": "Si–I 3.28 Å", "log10_prefactor": 12.3}, {"step": "SiI3* + I* → SiI4*, with no saddle by assumption", "note": "Many starts of SiI4* fell apart as they relaxed on the learned potential PET-MAD, so the simulation lets it split and rejoin with no saddle, beside any path that has one. DFT didn't test that.", "reaction_energy_eV": {"rev-vdW-DF2": 0.25, "r²SCAN+rVV10": 0.29, "optB88-vdW": 0.31, "RPBE": 0.51}}, {"step": "SiI4* → SiI4(g)", "rev-vdW-DF2": [2.93, 2.93, -14.2, -9.0, -5.3], "r²SCAN+rVV10": [2.64, 2.64, -11.1, -6.4, -3.1], "optB88-vdW": [2.97, 2.97, -14.7, -9.3, -5.6], "RPBE": [0.8, 0.8, 8.4, 9.7, 10.6], "log10_prefactor": 16.8}, {"step": "SiH* → Si* + H*", "rev-vdW-DF2": [-0.08, 0.28, 10.8, 11.2, 11.5], "r²SCAN+rVV10": [-0.12, 0.32, 10.4, 10.9, 11.3], "optB88-vdW": [-0.01, 0.36, 9.9, 10.5, 10.9], "RPBE": [-0.06, 0.32, 10.3, 10.8, 11.2], "bonds_at_the_saddle": "Si–H 2.03 Å", "log10_prefactor": 13.7}, {"step": "CHC* + H* → CH2C*", "times": "5/4", "rev-vdW-DF2": [-0.31, 0.71, 5.9, 7.3, 8.2], "r²SCAN+rVV10": [-0.31, 0.75, 5.5, 6.9, 7.9], "optB88-vdW": [-0.38, 0.73, 5.8, 7.1, 8.1], "RPBE": [-0.53, 0.65, 6.6, 7.9, 8.7], "bonds_at_the_saddle": "C–H 1.56 Å", "log10_prefactor": 13.5}, {"step": "CH2C* + H* → CH2CH*", "times": "5/4", "rev-vdW-DF2": [-0.3, 0.55, 7.5, 8.6, 9.3], "r²SCAN+rVV10": [-0.34, 0.6, 7.0, 8.1, 8.9], "optB88-vdW": [-0.31, 0.57, 7.3, 8.4, 9.1], "RPBE": [-0.37, 0.52, 7.9, 8.8, 9.5], "bonds_at_the_saddle": "C–H 1.73 Å", "log10_prefactor": 13.4}, {"step": "2 CH* → C2H2*", "times": "5/4", "rev-vdW-DF2": [-0.45, 0.89, 3.1, 4.8, 6.0], "r²SCAN+rVV10": [-0.38, 1.01, 1.8, 3.7, 5.1], "optB88-vdW": [-0.38, 0.96, 2.4, 4.2, 5.5], "RPBE": [-0.45, 0.92, 2.8, 4.5, 5.7], "bonds_at_the_saddle": "C–C 2.15 Å", "log10_prefactor": 12.6}, {"step": "C2H2* + H* → CH2CH*", "times": "5/4", "rev-vdW-DF2": [-0.01, 0.73, 5.4, 6.8, 7.8], "r²SCAN+rVV10": [0.0, 0.79, 4.9, 6.3, 7.4], "optB88-vdW": [-0.08, 0.76, 5.2, 6.6, 7.6], "RPBE": [-0.19, 0.7, 5.8, 7.1, 8.0], "bonds_at_the_saddle": "C–H 1.52 Å", "log10_prefactor": 13.2}, {"step": "CH2CH* + H* → C2H4*", "times": "5/2", "rev-vdW-DF2": [0.16, 0.96, 2.6, 4.5, 5.8], "r²SCAN+rVV10": [0.15, 1.01, 2.2, 4.1, 5.5], "optB88-vdW": [0.14, 0.97, 2.6, 4.4, 5.7], "RPBE": [0.02, 0.85, 3.9, 5.5, 6.7], "bonds_at_the_saddle": "C–H 1.48 Å", "log10_prefactor": 13.0}, {"step": "C2H4* → C2H4(g)", "times": "5/2", "rev-vdW-DF2": [0.77, 0.77, 8.7, 10.0, 11.0], "r²SCAN+rVV10": [0.85, 0.85, 7.8, 9.3, 10.4], "optB88-vdW": [0.72, 0.72, 9.2, 10.5, 11.4], "RPBE": [0.0, 0.0, 13.0, 13.1, 13.1], "log10_prefactor": 16.8}]}]}, "competing_reactions": {"fastest_steps_of_each_reactant_and_ligand": {"Ti(N(CH3)2)3(Cp)*": [{"step": "Ti(N(CH3)2)3(Cp)* → Ti(cyclo[CCHCHCHCH])(N(CH3)2)3* + H*", "values": "as above"}, {"step": "Ti(N(CH3)2)3(Cp)* → Ti(N(CH3)2)3Cp(g)", "rev-vdW-DF2": [1.19, 1.19, 7.4, 9.5, 10.9], "r²SCAN+rVV10": [1.27, 1.27, 6.5, 8.7, 10.3], "optB88-vdW": [1.34, 1.34, 5.8, 8.1, 9.8], "RPBE": [-0.47, 0.0, 13.0, 13.1, 13.1], "log10_prefactor": 19.9}, {"step": "Ti(N(CH3)2)3(Cp)* → Ti(N(CH3)2)3* + (Cp)*", "rev-vdW-DF2": [-1.64, 0.66, 5.4, 6.6, 7.5], "r²SCAN+rVV10": [-1.59, 0.75, 4.5, 5.9, 6.9], "optB88-vdW": [-1.54, 0.66, 5.4, 6.6, 7.5], "RPBE": [-0.86, 1.24, -0.8, 1.6, 3.2], "bonds_at_the_saddle": "Ti–C 2.48 Å", "log10_prefactor": 12.4}], "SiH2I2*": [{"step": "SiH2I2* → SiH2I* + I*", "note": "Its lowest proposed path had no saddle. Any further barrier is the height of a pose on that path over the lowest one.", "rev-vdW-DF2": [-0.34, 0.08, 11.9, 12.1, 12.2], "r²SCAN+rVV10": [-0.32, 0.13, 11.3, 11.6, 11.8], "optB88-vdW": [-0.36, 0.0, 13.0, 12.9, 12.9], "RPBE": [-0.3, 0.04, 12.3, 12.4, 12.5], "log10_prefactor": 12.8}, {"step": "SiH2I2* → SiHI2* + H*", "values": "as above"}, {"step": "SiH2I2* → SiH2I2(g)", "rev-vdW-DF2": [2.08, 2.08, -4.6, -0.9, 1.7], "r²SCAN+rVV10": [2.03, 2.03, -4.1, -0.4, 2.1], "optB88-vdW": [2.01, 2.01, -3.9, -0.3, 2.2], "RPBE": [0.77, 0.77, 9.4, 10.7, 11.6], "log10_prefactor": 17.4}], "N(CH3)2*": [{"step": "N(CH3)2* → CH3NCH2* + H*", "values": "as above"}], "(Cp)*": [{"step": "(Cp)* → cyclo[CCHCHCHCH]* + H*", "rev-vdW-DF2": [-0.05, 1.41, -0.4, 1.9, 3.5], "r²SCAN+rVV10": [-0.07, 1.51, -1.5, 1.0, 2.7], "optB88-vdW": [0.05, 1.56, -2.0, 0.5, 2.4], "RPBE": [0.29, 1.73, -3.8, -0.9, 1.1], "bonds_at_the_saddle": "C–H 1.61 Å", "log10_prefactor": 14.3}]}, "the_precursor_alone": {"about": "One dose and purge of the precursor on the clean face at 400 °C, in rev-vdW-DF2's simulation.", "gases_given_off_less_taken_up_per_nm2": {"H2(g)": 6.8, "Ti(N(CH3)2)3Cp(g)": -0.64, "HCN(g)": 0.076, "CH3NCH2(g)": 0.024, "HN(CH3)2(g)": 0.015}, "left_on_each_nm2": {"C2*": 2.9, "N*": 1.8, "CHCHCHC*": 0.2, "Si*": 0.14, "CHCHC*": 0.13}, "one_of_its_routes": "4 TiSi(s) + Ti(N(CH3)2)3Cp(g) → Ti5Si4(s) + CHCHCHC* + 10 H2(g) + 7/2 C2* + 3 N*", "steps": [{"step": "Ti(N(CH3)2)3Cp(g) → Ti(N(CH3)2)3(Cp)*", "values": "as above"}, {"step": "Ti(N(CH3)2)3(Cp)* → Ti(cyclo[CCHCHCHCH])(N(CH3)2)3* + H*", "values": "as above"}, {"step": "Ti(cyclo[CCHCHCHCH])(N(CH3)2)3* → Ti(N(CH3)2)3* + cyclo[CCHCHCHCH]*", "values": "as above"}, {"step": "Ti(N(CH3)2)3* → Ti(N(CH3)2)2* + N(CH3)2*", "values": "as above"}, {"step": "Ti(N(CH3)2)2* → Ti(CH3NCH2)(N(CH3)2)* + H*", "values": "as above"}, {"step": "Ti(CH3NCH2)(N(CH3)2)* → Ti(N(CH3)2)* + CH3NCH2*", "values": "as above"}, {"step": "cyclo[CCHCHCHCH]* → CHCHCHCHC*", "values": "as above"}, {"step": "CHCHCHCHC* → CHCHCHC* + CH*", "values": "as above"}, {"step": "Ti(N(CH3)2)* → Ti(CH3NCH2)* + H*", "values": "as above"}, {"step": "Ti(CH3NCH2)* → Ti* + CH3NCH2*", "values": "as above"}, {"step": "N(CH3)2* → CH3NCH2* + H*", "values": "as above"}, {"step": "CH3NCH2* → CH3NCH* + H*", "times": "3", "rev-vdW-DF2": [0.25, 0.74, 6.5, 7.7, 8.5], "r²SCAN+rVV10": [0.25, 0.79, 5.9, 7.2, 8.1], "optB88-vdW": [0.21, 0.77, 6.1, 7.4, 8.2], "RPBE": [0.33, 0.79, 5.9, 7.2, 8.1], "bonds_at_the_saddle": "C–H 1.62 Å", "log10_prefactor": 14.1}, {"step": "CH3NCH* → CH3N* + CH*", "times": "3", "rev-vdW-DF2": [-0.82, 0.83, 5.3, 6.7, 7.8], "r²SCAN+rVV10": [-0.94, 0.84, 5.2, 6.6, 7.7], "optB88-vdW": [-0.85, 0.86, 4.9, 6.4, 7.5], "RPBE": [-0.77, 0.94, 4.1, 5.7, 6.9], "bonds_at_the_saddle": "C–N 1.86 Å", "log10_prefactor": 14.0}, {"step": "CH3N* → CH2N* + H*", "times": "3", "rev-vdW-DF2": [0.53, 0.76, 5.7, 6.9, 7.7], "r²SCAN+rVV10": [0.83, 5.0, 6.3, 7.2], "optB88-vdW": [0.56, 0.83, 5.0, 6.3, 7.2], "RPBE": [0.72, 0.91, 4.2, 5.6, 6.7], "bonds_at_the_saddle": "C–H 1.82 Å", "log10_prefactor": 13.6}, {"step": "CH2N* → HCN* + H*", "times": "3", "rev-vdW-DF2": [0.5, 1.3, 0.5, 2.7, 4.2], "r²SCAN+rVV10": [0.51, 1.4, -0.6, 1.8, 3.5], "optB88-vdW": [0.59, 1.4, -0.6, 1.8, 3.4], "RPBE": [0.67, 1.41, -0.7, 1.7, 3.4], "bonds_at_the_saddle": "C–H 1.58 Å", "log10_prefactor": 14.1}, {"step": "HCN* → CH* + N*", "times": "3", "rev-vdW-DF2": [-0.57, 0.91, 4.1, 5.7, 6.8], "r²SCAN+rVV10": [-0.67, 0.95, 3.6, 5.3, 6.5], "optB88-vdW": [-0.67, 0.87, 4.4, 6.0, 7.0], "RPBE": [0.9, 4.1, 5.7, 6.9], "bonds_at_the_saddle": "C–N 1.95 Å", "log10_prefactor": 13.6}, {"step": "Ti* → Ti(s)", "values": "as above"}, {"step": "2 H* → H2*", "times": "10", "values": "as above"}, {"step": "H2* → H2(g)", "times": "10", "values": "as above"}, {"step": "5 TiSi(s) → Ti5Si4(s) + Si*", "times": "4/5", "reaction_energy_eV": {"rev-vdW-DF2": 0.77, "r²SCAN+rVV10": 0.93, "optB88-vdW": 0.72, "RPBE": 0.78}}, {"step": "1/2 Ti(s) + Si* → 1/2 TiSi2(s)", "times": "2", "reaction_energy_eV": {"rev-vdW-DF2": -1.04, "r²SCAN+rVV10": -1.15, "optB88-vdW": -0.98, "RPBE": -1.05}}, {"step": "5/6 TiSi2(s) → 1/6 Ti5Si4(s) + Si*", "times": "6/5", "reaction_energy_eV": {"rev-vdW-DF2": 0.4, "r²SCAN+rVV10": 0.43, "optB88-vdW": 0.32, "RPBE": 0.41}}, {"step": "CHC* → C2* + H*", "times": "7", "values": "as above"}, {"step": "C2* → 2 C*", "times": "7/2", "values": "as above"}, {"step": "CH* + C* → CHC*", "times": "7", "values": "as above"}]}, "by_thermodynamics": {"about": "Each reactant's most favourable overall reaction by itself or with the film, whatever its rate, among the calculated solids and this network's gases, by rev-vdW-DF2's free energy at 300 °C.", "Ti(N(CH3)2)3Cp": {"reaction": "26 TiSi(s) + Ti(N(CH3)2)3Cp(g) → 13 TiSi2(s) + 11 TiC(s) + 3 TiN(s) + 23/2 H2(g)", "electronic energy, and free energy at 200, 300 and 400 °C with each gas at 1 bar, in eV": {"rev-vdW-DF2": [-9.34, -17.86, -19.06, -20.28], "r²SCAN+rVV10": [-8.44, -16.96, -18.16, -19.38], "optB88-vdW": [-9.02, -17.53, -18.74, -19.95], "RPBE": [-3.68, -12.2, -13.4, -14.62]}, "agreement": "The functionals agree on the sign at 300 °C, where they differ by up to 5.66 eV, or 33% of its mean size."}, "SiH2I2": {"reaction": "2 TiSi(s) + SiH2I2(g) → 3/2 TiSi2(s) + 1/2 TiI4(g) + H2(g)", "electronic energy, and free energy at 200, 300 and 400 °C with each gas at 1 bar, in eV": {"rev-vdW-DF2": [-0.52, -0.76, -0.81, -0.85], "r²SCAN+rVV10": [-0.37, -0.62, -0.66, -0.71], "optB88-vdW": [-0.37, -0.61, -0.66, -0.7], "RPBE": [-0.33, -0.62, -0.67]}}}, "decomposition_in_the_gas": {"method": "Single points in Gaussian bases in our DFT code, on PBE0-D3(BJ) structures, for the single steps that a search with the learned potential OrbMol-v2 found likeliest. Saddles have transition-state theory's rates, and bonds that break without one a ceiling, from rejoining at every collision. The rates are for 10 Pa of the vapour in 100 Pa of N2, and are forward ones alone, so less is lost where the products rejoin. Surfaces, chains and routes of several steps aren't counted, and can be far faster. Against 5 measured rates of silanes' and aluminium alkyls' eliminations at high pressure, the rates were off by a mean factor of 18.1 in ωB97M-V, 19.8 in PBE0-D3(BJ) and 86.0 in r²SCAN-D4. As free-energy barriers, in ωB97M-V, 8 differences between them of over 0.2 eV (0.68 on average) were 29% off, and 100% had the right sign. So ωB97M-V missed our pass mark (tenfold, with differences under 50% off and 85% right in sign). No transition metal's rate was checked, nor the slowing at low pressure. These rates aren't in the simulation.", "Ti(N(CH3)2)3Cp": {"fastest_at_400_°C": "Ti(N(CH3)2)3Cp → Ti(CH3NCH2)(N(CH3)2)Cp + HN(CH3)2", "log10 of the calculated channels' forward rate per second at 200, 300 and 400 °C": {"ωB97M-V": [-1.6, 0.9, 2.6], "PBE0-D3(BJ)": [-0.1, 2.1, 3.7], "r²SCAN-D4": [-0.2, 2.0, 3.6], "ωB97M(2)": [-1.1, 1.2, 2.9], "CCSD(T)": [-1.4, 1.0, 2.8]}}, "SiH2I2": {"fastest_at_400_°C": "SiH2I2 → SiHI + HI", "log10 of the calculated channels' forward rate per second at 200, 300 and 400 °C": {"ωB97M-V": [-13.2, -8.7, -5.7], "PBE0-D3(BJ)": [-14.2, -9.5, -6.2], "r²SCAN-D4": [-14.1, -9.3, -6.1], "ωB97M(2)": [-13.8, -9.3, -6.1], "CCSD(T)": [-13.5, -9.0, -5.8]}}}}, "simulated_growth": {"about": "Simulated every 25 °C. Growth is the metal's atoms a nm² in the last cycle, and counts from 0.15. It's unlimited, as in chemical vapour deposition, if it's over 30 or if a dose of the precursor by itself still deposits over a quarter as much after 200 to 1,900 s of it, on the shared steps, which lack any traps or routes that this cycle's add. That deposit may then still be changing, by tenfold or more. What one reactant deposits otherwise is named at about that share, and etching is a net loss of the metal. Such rates assume an endless supply of gas. Self-limited growth needn't be saturated, since the cycle may clear the residues that stop a reactant by itself. A window is where growth is self-limited, the metal's share of the deposit is within 9 at.% of the film's, the precursor doesn't go on depositing with its residues, and no foreign solid is named. One is named only if it's favoured at the end of every dose (in unlimited growth, of the precursor's), among the elements and the incomplete set of compounds, nearly all binary, that were calculated. The face also has to hold over one atom a nm² of each of its foreign elements, even if only in whole ligands, so a solid may be favoured within a window too. Of several, the one that gains most for each of its atoms is named, though another may be more stable. All four functionals put every checked deposition from a halide, a carbonyl or RuO4 too far uphill, by about half of its enthalpy's mean size, so a lack of growth, or etching, may be false even where they agree.", "doubt": "The precursor's carbon has no sink in the model's main runs, so any that stays shuts the face, and limits the growth by assumption. A lack of deposition by the precursor alone, or a window's upper end, is therefore no sign that it's stable. In the other limit, if its carbon can also become graphite with no barrier, which may be too easy, the precursor alone first goes on depositing at 400 °C in rev-vdW-DF2. Only bare C atoms and chains become graphite, so any other fragments can jam the face, and delay that by over 100 K. At 400 °C in rev-vdW-DF2; 375 to 400 °C in optB88-vdW the cycles don't settle, but swing, and their mean is given. Such swings need the model's uniform layer, and may not be real.", "rev-vdW-DF2": {"°C": [100, 150, 200, 250, 300, 350, 400], "Ti in a cycle": [0, 0, 0, 0, 0, 0, 0.015], "Si in a cycle": [0, 0, 0, 0.0052, 0.0066, 0.0091, 0.03], "Ti from the precursor alone, with no sink for its carbon": [0, 0, 0.0082, 0, 0, 0, 0], "Ti from the precursor alone, if its residues can form solids, and its carbon graphite, with no barrier": [0, 0, 0.012, 0.024, 0.072, 0.084, 0.17], "still_changing_in_the_last_cycle": "175 and 475 °C", "where_the_layer_swings_from_cycle_to_cycle_so_that_the_last_ones'_mean_is_given": "400 to 425 °C", "C left in broken ligands by its first dose": [7.8, 9.0, 8.7, 9.1, 7.9, 7.9, 6.9]}, "r²SCAN+rVV10": {"outcomes": {"50 to 175 °C": "no growth of TiSi, with solid SiC favoured", "200 to 225 °C": "no growth of TiSi, with solid Si3N4 favoured", "250 to 650 °C": "no growth of TiSi, with solid SiC favoured"}, "°C": [100, 150, 200, 250, 300, 350, 400], "Ti in a cycle": [0, 0, 0, 0, 0, 0, 0], "Si in a cycle": [0, 0, 0, 0, 0, 0, 0], "Ti from the precursor alone, with no sink for its carbon": [0, 0, 0.015, 0, 0, 0, 0], "Ti from the precursor alone, if its residues can form solids, and its carbon graphite, with no barrier": [0, 0, 0.015, 0.0086, 0.024, 0.023, 0.019], "C left in broken ligands by its first dose": [6.7, 7.0, 8.7, 7.8, 8.0, 7.8, 7.2], "at_400_°C_where_the_cycles_give_no_growth": {"left_on_each_nm2": {"Si*": 15, "C2*": 3.4, "N*": 1.8}}}, "optB88-vdW": {"outcomes": {"50 to 150 °C": "no growth of TiSi, with solid SiC favoured", "175 °C": "no growth of TiSi, with solid Si3N4 favoured", "200 to 425 °C": "no growth of TiSi, with solid SiC favoured", "450 to 500 °C": "self-limited growth, off the film's composition, with solid Si3N4 favoured", "525 to 550 °C": "self-limited growth, off the film's composition", "575 °C": "self-limited growth, off the film's composition, with solid C favoured", "600 to 650 °C": "no growth of TiSi, with solid C favoured"}, "°C": [100, 150, 200, 250, 300, 350, 400], "Ti in a cycle": [0, 0, 0, 0, 0, 0.02, 0.057], "Si in a cycle": [0, 0, 0, 0, 0, 0.041, 0.11], "Ti from the precursor alone, with no sink for its carbon": [0, 0, 0.028, 0, 0, 0, 0], "Ti from the precursor alone, if its residues can form solids, and its carbon graphite, with no barrier": [0, 0, 0.029, 0.019, 0.49, 0.94], "where_the_layer_swings_from_cycle_to_cycle_so_that_the_last_ones'_mean_is_given": "375 to 400 °C", "C left in broken ligands by its first dose": [7.9, 8.8, 8.8, 8.9, 9.4, 9.0, 7.4], "at_400_°C_where_the_cycles_give_no_growth": {"left_on_each_nm2": {"N*": 2.9, "C2*": 1.2}}}, "RPBE": {"outcomes": {"50 to 650 °C": "no growth of TiSi"}, "°C": [100, 150, 200, 250, 300, 350, 400], "Ti in a cycle": [0, 0, 0, 0, 0, 0, 0], "Si in a cycle": [0, 0, 0, 0, 0, 0, 0], "Ti from the precursor alone, with no sink for its carbon": [0, 0, 0, 0, 0, 0, 0], "Ti from the precursor alone, if its residues can form solids, and its carbon graphite, with no barrier": [0, 0, 0, 0, 0, 0, 0], "C left in broken ligands by its first dose": [0, 0, 0, 0, 0, 0, 0], "at_400_°C_where_the_cycles_give_no_growth": {"most_limiting_step": "SiHI2* + I* → SiHI3*, in the dose and purge of SiH2I2. Its barrier on the bare face is 0.81 eV. Made ten times faster both ways, it raises the growth a few cycles later from -2.5e-08 to 6.5e-08, the most of 35 tried that pile up no residue. Over the last 20 of 200 more cycles the mean growth is 2.5e-08 with that haste, and -8.9e-10 without."}}, "rev-vdW-DF2, if every adsorbate crowds every other": {"50 to 125 °C": "no growth of TiSi", "150 to 175 °C": "no growth of TiSi, with solid SiC favoured", "200 °C": "no growth of TiSi, with solid Si3N4 favoured", "225 to 250 °C": "no growth of TiSi, with solid SiC favoured", "275 to 400 °C": "no growth of TiSi, with solid Si3N4 favoured", "425 to 650 °C": "no growth of TiSi"}}, "one_simulated_cycle": {"about": "The mean of the last 26 of the 100 cycles, which swing, of rev-vdW-DF2's simulation at 400 °C, on each nm². Only the largest amounts are given.", "doses": [{"dose": "Ti(N(CH3)2)3Cp", "gases_given_off_less_taken_up": {"H2(g)": 0.13, "HCN(g)": 0.025, "Ti(N(CH3)2)3Cp(g)": -0.015, "CH3NCH2(g)": 0.011}, "left_after_its_purge": {"Si*": 14, "C2*": 3.3, "N*": 0.89}, "change_in_solids": {}}, {"dose": "SiH2I2", "gases_given_off_less_taken_up": {"SiH2I2(g)": -8500, "SiI2(g)": 8100, "H2(g)": 8100, "SiH3I(g)": 220, "SiHI3(g)": 180, "I2(g)": 8.2, "SiI4(g)": 7.8}, "left_after_its_purge": {"Si*": 14, "C2*": 3.2, "N*": 0.88}, "change_in_solids": {"TiSi2(s)": 0.021}}]}, "simulated_window_up_to_400_°C": {"rev-vdW-DF2": "none", "r²SCAN+rVV10": "none", "optB88-vdW": "none", "RPBE": "none", "agreement": "No functional has one.", "rev-vdW-DF2, if every adsorbate crowds every other": "none", "rev-vdW-DF2, if a metal atom can join or leave the film with one halogen, as at a kink": "none"}}